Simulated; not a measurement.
{"film": "hydrogenated amorphous silicon carbonitride (SiCN:H) with 21% H", "guest": "Mg", "method": "Plane-wave PAW DFT in our DFT code, at Γ, in fixed periodic cells with one added atom of the guest. Many starts were proposed by a learned potential, and r²SCAN found every structure here, with a cutoff of 330 eV, coarse grids and a held total spin. Energies are single points at those structures, with a free spin and the program's search for lower electronic states, in r²SCAN, r²SCAN+rVV10 and PBEsol at 570 eV, and in HSE06 and DD-PBE0 at 510 eV. (The cutoffs are smooth, and the program's warnings quote their upper ends, 10% higher.) Another method may prefer another site, spin or path than r²SCAN's. DD-PBE0 is PBE0 with 1/ε∞ of exact exchange, here 0.23. A full shell with a wide gap was tested for a magnetic state only in r²SCAN. There is no spin–orbit coupling, and no thermal or zero-point term. A cell's highest filled and lowest empty Kohn–Sham levels are given where they lie at the guest, shifted for its images, which can put them outside the gap.", "cells": "The film is modelled by 5 periodic cells, with no surface, which were chosen from 12 for a low energy and a wide gap. Each was built from chosen groups, with no dangling bond, by Wooten, Winer and Weaire's bond switching on our own rough springs, at a chosen 2.35 g/cm³, so its chemistry is assumed, and a deposited film has more defects. The learned potential PET-MAD-S 1.6 then relaxed each, with or without a brief anneal, and kept whichever of 60 or more local disturbances lowered it, and r²SCAN+rVV10 relaxed it to zero stress. This record uses 2 of them. Once relaxed, the first has one twofold N.", "check_against_measurements": "We found no measured energy of solution or charge level to check these against. Ten ions' bonds in silica, two silicate glasses and As₂Se₃ were a mean of 3.7% from those in X-ray absorption, and mostly too long, which missed our mark of 3%. The measured ions have compensating charges nearby, which these lack, and six are in a glass of another composition.", "known_errors": "Cells scatter by a median 0.14 eV, and in 10 trials another seed's first search moved the stablest energy by a mean of 0.15 eV (each about 6% of a typical one), and at worst by 0.65 eV. In cells four times as large, 9 energies at charge +1 moved by a mean of 0.02 eV (about 1%), 16 at +2 by 0.10 eV (2%), and 10 at higher charges by 0.25 eV (5%), and at worst by 0.53 eV. About a tenth of charged sites have a potential that is centred away from the guest, and can be further off. VASP's r²SCAN, at the same structures, differed from 21 energies of solution by a mean of 0.04 eV (1.5%). A search twice as hard found a site over 0.1 eV lower for 16 of 81 charges, and ended that much higher for 3. Real films have rarer and deeper sites, and other defects, than a few small cells do, and their density may differ.", "film_alone": {"atoms_in_a_cell": {"Si": 46, "N": 32, "C": 26, "H": 28}, "density_g_per_cm3": 2.51, "r²SCAN_permittivity_at_Γ_as_a_median_of_three_cells": {"static": 7.48, "optical": 4.29}, "gap_at_Γ_eV": {"r²SCAN": 3.16, "r²SCAN+rVV10": 3.14, "PBEsol": 2.68, "HSE06": 3.91, "DD-PBE0": 4.5}, "flaws_summed_over_these_cells": {"N with 2 bonds": 1, "C with 5 bonds": 1, "Si with 5 bonds": 1, "N with 4 bonds": 1}}, "definitions": "An energy of solution is that of moving one atom from its own crystal (hcp Mg, relaxed in each semilocal method on a dense mesh), or from the vacuum, to the lowest site found in a cell. Any electrons go to or from the middle of that method's gap. A real contact sets another Fermi level, and each eV higher adds the charge × 1 eV, so a negative energy needn't mean that the metal dissolves. A charge is the whole cell's, and needn't be the guest's oxidation state. Its images are corrected by Kumagai and Oba's scheme. Charges from 0 to +2 were tried. A learned potential relaxed over 100 starts in a cell, in its voids and its bonds, and at each charge r²SCAN relaxed the lowest few and some others. In cell 2 r²SCAN also started from low sites found there for Y. In cell 1 r²SCAN also started from low sites found there for La. The guest replaces no atom, so a slow reaction with the film could end lower. A charge has values only if r²SCAN leaves no loose electron, hole or spin in the film in at least half of the cells, though the film's own bonds may take up or give a pair of electrons. A level under 0 or over the gap lies in a band. Two of the film's atoms count as bonded up to 0.33 Å over their covalent radii's sum, unless both are Si, Ge, B or P and they share two or more N, O or C neighbours. A bond is listed as broken or made only if their distance also changes by over 0.5 Å, and a metal's contacts with metals, Si or Ge aren't listed.", "stablest_charge_at_mid-gap": {"r²SCAN": "0", "r²SCAN+rVV10": "0", "PBEsol": "0", "HSE06": "0", "DD-PBE0": "0"}, "its_mean_energy_of_solution_eV": {"from_its_crystal": {"r²SCAN+rVV10": -2.43, "PBEsol": -2.15}, "from_the_free_atom": {"r²SCAN+rVV10": -4.24, "PBEsol": -3.87, "HSE06": -3.56, "DD-PBE0": -3.57}}, "mean_charge_levels_over_the_valence_edge_eV": {"r²SCAN": {"+2/0": 0.59}, "r²SCAN+rVV10": {"+2/0": 0.57}, "PBEsol": {"+2/0": 0.39}, "HSE06": {"+2/0": 1.18}, "DD-PBE0": {"+2/0": 1.47}}, "methods_agree_on": {"the_stablest_charge": true, "the_sign_from_its_crystal": true, "the_sign_from_the_free_atom": true}, "by_charge": {"0": {"mean_from_its_crystal_eV": {"r²SCAN+rVV10": -2.43, "PBEsol": -2.15}, "mean_from_the_free_atom_eV": {"r²SCAN+rVV10": -4.24, "PBEsol": -3.87, "HSE06": -3.56, "DD-PBE0": -3.57}, "r²SCAN_lowest_sites": {"cell 1": {"film's_bonds_changed": {"broken": {"Si–N": 6, "Si–C": 2, "N–H": 2}, "made": {"Si–N": 5, "Si–Si": 1, "Si–C": 1, "N–H": 2}}, "neighbours_Å": "N 2.03, N 2.06, N 2.35, N 2.63", "cell's_moment_μB": 0, "atoms_within_3.6_Å_of_the_guest_xyz": "N -1.06 0.30 1.71; N 0.21 2.02 -0.32; N 2.25 -0.52 -0.48; H 2.38 0.11 0.31; N -1.52 0.87 -1.97; Si -1.38 2.31 -0.86; Si 2.03 0.38 -1.96; Si 0.17 1.04 2.72; Si -0.05 0.79 -2.92; N 1.85 0.22 2.61; Si 1.22 2.87 0.74; Si -2.69 0.92 1.53; H -2.53 -1.33 -1.90; H -1.84 -2.72 -1.08; H 1.58 -2.51 -1.86"}, "cell 2": {"from_its_crystal_eV": -1.45, "film's_bonds_changed": {"broken": {"Si–N": 1, "Si–C": 2, "C–H": 1}, "made": {"Si–H": 1, "Si–C": 1}}, "neighbours_Å": "N 2.15, N 2.21, C 2.23, C 2.70", "guest's_Bader_charge_e": 1.69, "cell's_moment_μB": 0, "atoms_within_3.6_Å_of_the_guest_xyz": "N 2.10 0.31 0.36; N -1.03 0.18 1.95; C 0.14 -1.34 -1.79; Si 0.56 -2.55 -0.46; C -1.01 -2.42 0.64; Si 2.12 1.72 -0.66; Si -0.81 -1.56 2.23; H 0.46 1.61 -2.52; N 1.99 -2.26 0.54; C 1.50 1.29 -2.36; N 1.17 2.85 0.37; Si -2.68 0.56 1.68; Si 2.36 0.84 2.03; Si 1.59 -0.61 -2.77; Si 3.19 -1.18 -0.12; N -3.43 -0.50 0.48; Si -2.80 -2.09 0.12; Si -1.49 -1.93 -2.53; N 0.73 -1.63 3.04; C 0.98 1.49 3.08"}}}, "+2": {"mean_from_its_crystal_eV": {"r²SCAN": -0.32, "r²SCAN+rVV10": -0.43, "PBEsol": -0.24}, "mean_from_the_free_atom_eV": {"r²SCAN": -2.03, "r²SCAN+rVV10": -2.25, "PBEsol": -1.96, "HSE06": -2.02, "DD-PBE0": -2.01}, "r²SCAN_lowest_sites": {"cell 1": {"from_its_crystal_eV": -0.95, "charge_correction_in_that_eV": 0.71, "film's_bonds_changed": {"broken": {"Si–H": 1, "Si–N": 4, "Si–C": 2, "C–H": 1}, "made": {"Si–H": 2, "Si–C": 2, "Si–N": 2, "C–N": 1}}, "neighbours_Å": "H 1.97, N 2.02, N 2.07, N 2.27, C 2.69", "guest's_Bader_charge_e": 1.73, "cell's_moment_μB": 0, "atoms_within_3.6_Å_of_the_guest_xyz": "H 0.74 1.71 -0.65; N 0.36 0.05 1.99; N -2.05 -0.29 -0.04; N 0.87 -0.55 -2.03; H -0.91 2.05 -1.31; H 2.60 0.18 0.26; C -0.61 -2.55 -0.57; Si -2.08 -1.52 -1.17; Si 0.87 -2.43 -1.62; Si -1.01 -0.38 2.87; H 1.12 -1.98 2.13; Si -0.43 -0.23 -3.19; Si 1.23 1.20 2.88; N 2.01 2.19 1.69; Si 1.22 3.09 -0.94; Si -0.67 -3.12 1.34; Si 3.08 1.53 0.61; Si -3.49 0.48 -0.25; H 3.37 -0.27 -1.10"}, "cell 2": {"from_its_crystal_eV": 0.32, "charge_correction_in_that_eV": 0.92, "film's_bonds_changed": "none", "neighbours_Å": "N 2.08, N 2.10, N 2.11", "guest's_Bader_charge_e": 1.73, "cell's_moment_μB": 0, "atoms_within_3.6_Å_of_the_guest_xyz": "N 1.66 1.17 -0.46; N -1.67 1.02 0.76; N -0.64 -0.35 -1.98; H 2.34 -0.84 0.50; N 2.20 -1.25 -0.42; H -1.47 1.22 1.75; H 2.36 1.12 0.28; Si -0.81 -2.16 -1.54; Si 2.37 -0.02 -1.67; N -0.97 -2.77 0.14; H 0.80 -1.29 2.60; Si -1.77 2.66 -0.06; N -0.15 3.27 -0.47; Si -1.65 1.02 -2.69; Si 1.50 2.84 -0.88; Si -3.27 0.05 0.73"}}}}, "charges_with_no_value": {"+1": "In r²SCAN much of the spin lies in the film, away from the guest, in most or all of the cells."}, "doubts": ["Some of these results are doubtful; see the notes after them."], "notes_on_the_results": {"doubts": ["No lower charge than the stablest was tried.", "At charge 0 in cell 1, the guest binds to or undoes a flaw of the cell's own (C with 5 bonds, N with 2 bonds), which may hold some of the charge, and may be rarer in a real film.", "At charge 0 in cell 1, the film ends 1.16 eV lower in r²SCAN once the guest is taken out again, and that gain isn't counted.", "At charge 0 in cell 2, the guest binds to or undoes a flaw of the cell's own (N with 4 bonds), which may hold some of the charge, and may be rarer in a real film.", "At charge +2 in cell 1, the guest binds to or undoes a flaw of the cell's own (N with 2 bonds), which may hold some of the charge, and may be rarer in a real film."]}, "run_times": ["the guest's starting places, by geometry alone, 2 runs: 26 s each on 4 vCPUs (Intel Xeon).", "relaxations with a learned potential, and not DFT, 12 runs (133 atoms): 5 to 31 s each on one shared H100.", "relaxations at each charge, in r²SCAN at the searches' cutoff, in our DFT code, 2 runs (133 atoms): 791 to 910 s each on 8 vCPUs (AMD EPYC, AMD EPYC 9755).", "relaxations at each charge, in r²SCAN at the searches' cutoff, in our DFT code, 6 runs (133 atoms): 31 to 90 s each on 4 vCPUs (AMD EPYC 9755, Intel Xeon).", "relaxations of the film with the guest taken out, in r²SCAN at the searches' cutoff, in our DFT code, 4 runs (132 atoms): 95 to 440 s each on 4 vCPUs (AMD EPYC, AMD EPYC 9755).", "single points in r²SCAN, with the search for lower states, in our DFT code, 4 runs (132 atoms): 57 to 139 s each on 8 vCPUs (AMD EPYC, AMD EPYC 9755).", "single points in r²SCAN, then r²SCAN+rVV10, then PBEsol, with the search for lower states, in our DFT code, 6 runs (132 to 133 atoms): 52 to 89 s each on 8 vCPUs (AMD EPYC, AMD EPYC 9755).", "single points in HSE06, then DD-PBE0, with the search for lower states, in our DFT code, 2 runs (132 atoms): 12 s each on one H200.", "single points in HSE06, then DD-PBE0, with the search for lower states, in our DFT code, 2 runs (133 atoms): 14 to 22 s each on one H100.", "single points in HSE06, then DD-PBE0, with the search for lower states, in our DFT code, 2 runs (133 atoms): 213 to 225 s each on 16 vCPUs (Intel Xeon).", "the free atom in r²SCAN, in our DFT code (1 atoms): 39 s on 8 vCPUs (AMD EPYC).", "the free atom in r²SCAN+rVV10, in our DFT code (1 atoms): 51 s on 8 vCPUs (AMD EPYC).", "the free atom in PBEsol, in our DFT code (1 atoms): 7 s on 8 vCPUs (AMD EPYC).", "the free atom in HSE06, in our DFT code (1 atoms): 27 s on 8 vCPUs (AMD EPYC).", "the free atom in DD-PBE0, in our DFT code (1 atoms): 65 s on 8 vCPUs (AMD EPYC).", "the guest's own crystal, relaxed in r²SCAN, in our DFT code (2 atoms): 18 s on 8 vCPUs (AMD EPYC).", "the guest's own crystal, relaxed in r²SCAN+rVV10, in our DFT code (2 atoms): 13 s on 8 vCPUs (AMD EPYC).", "the guest's own crystal, relaxed in PBEsol, in our DFT code (2 atoms): 9 s on 8 vCPUs (AMD EPYC)."]}